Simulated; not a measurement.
{"formula": "Pd2Pt3Ag", "space_group": "P-3m1", "property": "relaxed structure and formation energy", "method": {"name": "r²SCAN", "program": "dft", "known_error": "On alloys and other crystals with few anions or none in our tests, it missed measured formation enthalpies by 0.05 eV per atom and volumes by 1.5% on average. Its competing phases and elements may have used any of our builds. Put on one zero, their energies agreed within 0.13 meV per atom in nine of ten, but about one magnetic run in fifty ended in another state."}, "notes": ["A learned potential took the relaxation's first steps, and DFT finished it. No distortion of lower symmetry was looked for, except any that an order of spins or orbitals brings, so the crystal may be unstable against one.", "The values with spin–orbit coupling rest on a further run, with no atom moved and the spins started along c. All the others leave it out.", "The hull is built from a list of measured and predicted phases of these elements, in the same method. Most of those were relaxed by a learned potential and then loosely by DFT, which in a few left the potential's cell as it was.", "In our tests the cohesive energies of 22 transition metals missed by 0.4 eV per atom on average, and a compound carries its elements' errors in proportion.", "The states at the Fermi level are averaged over about 0.1 eV.", "A label such as Pt1 counts that element's sites, in the structure's order.", "The formation energy is relative to fcc Pd (ferromagnetic in r²SCAN, unlike the real metal; the moments lower that metal by about 10 meV per Pd atom), fcc Pt and fcc Ag.", "Our list of phases has no other structure of this formula, so none was compared."], "caution": "Some of these results are doubtful; see the notes after them.", "values": {"formation_energy_eV_per_atom": -0.042, "energy_above_hull_meV_per_atom": 11, "cohesive_energy_eV_per_atom": 4.73, "band_gap_eV": 0.0, "states_at_fermi_level_per_eV_per_atom": 1.3, "unenhanced_sommerfeld_coefficient_mJ_per_K2_per_mol_of_atoms": 3.06, "density_g_per_cm3": 16.27, "volume_Å3_per_atom": 15.41, "magnetic_order": "ferromagnetic", "kind_of_order_is_decided_in_this_method": false, "net_moment_μB_per_formula_unit": 1.41, "formation_energy_with_spin_orbit_eV_per_atom": -0.041, "band_gap_with_spin_orbit_eV": 0.0, "dimensions_of_bonding": 3, "is_polar": false, "nearest_neighbours_Å": {"Ag–Ag": 2.77, "Pd–Pd": 2.77, "Pt–Pt": 2.77}, "neighbours": {"Pd": "6 Pd at 2.77 Å and 6 Pt (3 at 2.78 and 3 at 2.80 Å) [cuboctahedron]", "Pt1": "6 Pt at 2.77 Å and 6 Pd at 2.78 Å [cuboctahedron]", "Pt2": "6 Pt at 2.77 Å, 3 Pd at 2.80 Å and 3 Ag at 2.88 Å [cuboctahedron]", "Ag": "6 Ag at 2.77 Å and 6 Pt at 2.88 Å [cuboctahedron]"}, "lowest_mixture_of_other_formulas": [{"formula": "Pd3Pt5", "space_group": "R-3m", "share_of_atoms": 0.533, "formation_energy_eV_per_atom": -0.036, "structure_is_from": "Alexandria"}, {"formula": "Pd2PtAg", "space_group": "Cmmm", "share_of_atoms": 0.267, "formation_energy_eV_per_atom": -0.066, "structure_is_from": "OQMD"}, {"formula": "PtAg", "space_group": "R-3m", "share_of_atoms": 0.2, "formation_energy_eV_per_atom": -0.082, "structure_is_from": "the Materials Project"}], "energy_above_that_mixture_meV_per_atom": 11}, "structure": {"cell": {"a": 2.767, "c": 13.944}, "sites": [["Pd", "2d", "1/3", "2/3", 0.1634], ["Pt", "1a", 0, 0, 0], ["Pt", "2d", "1/3", "2/3", 0.6715], ["Ag", "1b", 0, 0, 0.5]], "relaxed_in": "r²SCAN", "before_relaxation": {"source": "a calculated one from the Open Quantum Materials Database", "space_group": "P-3m1", "cell": {"a": 2.792, "c": 13.941}, "sites": [["Pd", "2d", "1/3", "2/3", 0.1638], ["Pt", "1a", 0, 0, 0], ["Pt", "2d", "1/3", "2/3", 0.6714], ["Ag", "1b", 0, 0, 0.5]]}}, "notes_on_the_results": {"notes": ["The magnetic order is undecided, since the lowest states are too close to rank with confidence. DFT often gives a metal weak moments that the real one lacks, so this one's may not be real.", "Its states at the Fermi level have no value with spin–orbit coupling, since the ground state and the further runs with it and without it don't all have the same net moment, which may or may not be the coupling's doing.", "The moments vanish in a run with spin–orbit coupling, so the magnetic order that is given may exist only without it."]}, "run_times": {"relaxation_and_ground_state": ["The learned potential PET-MAD, first guess at the structure, which DFT may not use (6 atoms): 12 s on 4 vCPUs (AMD EPYC).", "r²SCAN single point, 17 runs (6 atoms): from 10 s (576 k-points, light settings) to 36 s (576 k-points, spin-polarised, light settings) on 4 vCPUs (AMD EPYC), summing to 5.5 min.", "r²SCAN single point, 5 runs (12 atoms, spin-polarised): from 10 s (392 k-points, light settings) to 22 s (648 k-points) on 16 vCPUs (AMD EPYC), summing to 67 s.", "r²SCAN relaxation, 6 runs: from 9 s (6 atoms, 441 k-points, spin-polarised, 4 steps) to 31 s (12 atoms, 648 k-points, spin-polarised, 4 steps) on 16 vCPUs, summing to 91 s.", "r²SCAN single point, 8 runs (12 atoms, spin-polarised, light settings): from 31 s (288 k-points) to 59 s (384 k-points) on 16 vCPUs (AMD EPYC), summing to 5.9 min.", "r²SCAN single point with band energies (6 atoms, 1,296 k-points, bands at 231 k-points, spin-polarised): 18 s on 16 vCPUs (AMD EPYC).", "r²SCAN single point with density of states (6 atoms, 324 k-points, 2,592-point k-mesh for the density of states, spin-polarised): 11 s on 16 vCPUs (AMD EPYC).", "r²SCAN+SOC single point with density of states, 2 runs (6 atoms, 324 k-points, 2,592-point k-mesh for the density of states): 29 to 34 s each on 16 vCPUs (AMD EPYC).", "r²SCAN+SOC single point with density of states (6 atoms, 324 k-points, 2,592-point k-mesh for the density of states): 3.0 min on 16 vCPUs (AMD EPYC).", "Together these used 3.9 vCPU-hours."]}}